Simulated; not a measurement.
{"formula": "Tl3ScSb2S6", "space_group": "C2/m", "property": "electric field gradients and quadrupole couplings", "method": {"name": "r²SCAN+rVV10", "program": "dft", "known_error": "In our tests on 74 crystals, 83 quadrupole couplings of various elements lay typically 10% from the measured ones, and within 25% four times in five, though small ones can be far off."}, "notes": ["The gradients are for atoms at rest. Vzz is the tensor's principal value of largest size. A coupling is the size of eQVzz/h, for the isotope's tabulated quadrupole moment Q (Stone, IAEA, INDC(NDS)-0833, 2021). A site's number counts its element's sites in the structure's order.", "Spin–orbit coupling is left out, which can move the gradients at and beside Tl and Sb. In our tests it moved some heavy elements' by next to nothing, and Bi's in Bi₂Se₃ by over half.", "We haven't compared a gradient at Tl1 and Tl2 with measurement, so the known error doesn't cover it.", "The remaining notes are on the crystal's structure and ground state.", "Without spin–orbit coupling, a narrow gap in r²SCAN+rVV10 of a compound of Sb, Te, Hg or Tl can be too wide as well as too narrow.", "With spin–orbit coupling a gap in r²SCAN+rVV10 is usually too narrow, so it needn't be nearer the real one than the gap without."], "structure": {"cell": {"a": 6.817, "b": 11.788, "c": 7.696, "beta": 107.11}, "sites": [["Tl", "2a", 0, 0, 0], ["Tl", "4g", 0, 0.3313, 0], ["Sc", "2d", 0, 0.5, 0.5], ["Sb", "4h", 0, 0.1668, 0.5], ["S", "4i", 0.2481, 0, 0.7005], ["S", "8j", 0.225, 0.3404, 0.6974]], "relaxed_in": "r²SCAN+rVV10", "starting_structure": "a calculated one from the Alexandria database"}, "values": {"sites": {"Tl1": {"Vzz_1e21_V_per_m2": -9.25, "asymmetry": 0.52}, "Tl2": {"Vzz_1e21_V_per_m2": -8.7, "asymmetry": 0.19}, "Sc": {"Vzz_1e21_V_per_m2": 0.75, "asymmetry": 0.35, "isotope": "45Sc", "quadrupole_coupling_size_MHz": 3.99, "highest_NQR_line_MHz": 0.845}, "Sb": {"Vzz_1e21_V_per_m2": -0.45, "asymmetry": 0.34, "Vzz_axis": "at 62° to its shortest bond (to S)", "isotope": "121Sb", "quadrupole_coupling_size_MHz": 5.88, "highest_NQR_line_MHz": 1.72}, "S1": {"Vzz_1e21_V_per_m2": -6.06, "asymmetry": 0.02, "isotope": "33S", "quadrupole_coupling_size_MHz": 10.2, "highest_NQR_line_MHz": 5.09}, "S2": {"Vzz_1e21_V_per_m2": -6.31, "asymmetry": 0.05, "isotope": "33S", "quadrupole_coupling_size_MHz": 10.6, "highest_NQR_line_MHz": 5.3}}}, "ground_state": {"method": "r²SCAN+rVV10", "program": "dft", "energy_above_hull_meV_per_atom": 25, "magnetic_order": "none"}, "notes_on_the_results": {"notes": ["By Löwdin's projections, Sb's p orbital along the axis of Vzz holds 0.75 electrons, and the two across it 0.75 each on average. These counts move charge from anions to cations, so they compare only between sites with like neighbours, and to about 0.03 electron. In our tests an imbalance of under 0.2 electron followed the gradient poorly."]}, "run_times": {"this_property": ["r²SCAN+rVV10 single point with electric field gradients (12 atoms, 160 k-points): 18 s on 16 vCPUs (Intel Xeon).", "r²SCAN+rVV10 single point (12 atoms, 160 k-points): 12 s on 16 vCPUs (Intel Xeon).", "Together these used 8.0 vCPU-minutes."]}}